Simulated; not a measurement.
{"step": "SiBr2I* → SiBr2* + I*", "face": "hexagonal MoSi₂(10-11)", "about": "Part of a network of reactions for the thermal atomic layer deposition of MoSi2 on itself. The slab was cut from the crystal at rev-vdW-DF2's lattice (a = 4.612, c = 6.600 Å), and is 6.8 Å thick, with its lowest 45% of atoms held and Si outermost. In rev-vdW-DF2 it had the lowest surface energy, by only 0.7%, of 24 endings of 6 low-index faces that aren't polar, each in its smallest cell, at chemical potentials midway between those of the film's equilibria with its two neighbouring solids. In rev-vdW-DF2's tests of this slab with Cl, CO and an adatom, a finer k-mesh than the energies' moved an energy of adsorption by up to 0.02 eV (1.5%), a wider cell (where the site was the same) by 0.02 eV (1.3%), and more held layers by 0.03 eV (2.0%), where the percentages are of those energies' mean size. The solid MoSi2 of a cycle's reactions is the usual form, against which this one's static energy is +0.028 eV an atom in rev-vdW-DF2. The film is taken to be this form of the crystal, though it may grow in another, or be amorphous.", "method": "Plane-wave PAW DFT in our DFT code. rev-vdW-DF2 made the structures and vibrations, from starts that learned potentials proposed, and r²SCAN+rVV10, optB88-vdW and RPBE are single points on those structures. optB88-vdW is close kin to rev-vdW-DF2, so their agreement shows little, and RPBE has no dispersion, so it binds large fragments too weakly. A star marks what is adsorbed. Each fragment is alone in its cell on a clean face, where a film that grows is crowded and rough. Energies are electronic, with no zero-point energy unless they say so. The slab is Mo18Si42, with its lowest 27 atoms held, in a cell of 1.07 nm² by 22.5 Å, with a dipole correction. Its k-mesh is 2×2 shifted for structures and 3×3 for energies, which are extrapolated from a Gaussian smearing of 0.2 eV. Each energy had a search for lower electronic states. rev-vdW-DF2's also tested for a magnet, and the other methods have spin only where it found one. Wavenumbers are with the slab held still, so by the reduced mass the stretch of a bond to one of its atoms is too low, by up to about half where that atom is much the lighter. Reactants and products are each at their lowest found, and apart, from runs that aren't among those timed here. Atoms count as bonded within 1.22 times the sum of their covalent radii plus 0.1 Å, and hollows of different stacking aren't told apart.", "search": "The learned potential PET-MAD began 18 scans and 40 guesses with the bonds half made, and refined the lowest, which it also tried at 24 other places. Another learned potential climbed from 32 copies of the lowest tops. DFT tried 1 of the lowest paths, and a lower one may exist. Moves between sites and conformers are taken to be faster than the step. One calculator jumped between all these structures, which is the likely cause of any warning on its trajectory's energy.", "known_errors": ["Against 15 barriers of small molecules on Ru, Rh, Ir and NiAl, derived from measurements (three are those of functionals that match molecular beams, one of them RPBE), the mean absolute error was 0.41 eV (46% of the mean size) in rev-vdW-DF2, 0.50 (55%) in r²SCAN+rVV10, 0.35 (39%) in optB88-vdW and 0.16 (18%) in RPBE. On average rev-vdW-DF2 put the 7 from the gas 0.56 eV (77%) too low, the 5 splittings on the surface 0.29 eV (31%) too low and the 3 recombinations 0.28 eV (22%) too high. In rev-vdW-DF2, 29 differences between them of over 0.2 eV (0.87 on average) were 58% off, and 86% had the right sign. So rev-vdW-DF2 missed our pass mark (0.2 eV and 25%, with differences under 50% off and 85% right in sign). RPBE met it. Trends between faces are barely tested. No measured case had a halogen, a precursor or a large ligand, or was on Mo or a silicide.", "A random 162 steps were searched again on PET-MAD alone, about three times as hard and from another seed. In rev-vdW-DF2 its top was over 0.1 eV lower (about 14% of a typical barrier) in 24, and that much higher in 11. Only 10 of the lower ones were converged saddles that lead to the products, and those were at most 0.5 eV lower.", "As a test of the program alone, VASP made r²SCAN+rVV10 single points on the same structures for 1099 steps of smaller fragments without spin. Its barriers differed from our DFT code's by a mean 0.004 eV (0.6% of their mean size), and by at most 0.03."], "outcome": "The top is a saddle that was converged on DFT's forces, with a negative curvature along its mode. DFT relaxations from its two sides gave the structures before and after it. Those could stop at 0.05 eV/Å, so either may be a shelf and no true minimum.", "top_above_the_reactants_eV": {"rev-vdW-DF2": 0.09, "r²SCAN+rVV10": 0.12, "optB88-vdW": 0.1, "RPBE": 0.08, "range": "0.04 eV, of values near zero (0.03 eV without RPBE)"}, "reaction_energy_eV": {"rev-vdW-DF2": -0.83, "r²SCAN+rVV10": -0.88, "optB88-vdW": -0.81, "RPBE": -0.78, "range": "0.10 eV, 12% of their mean size (0.07 eV without RPBE)", "signs": "agree"}, "rates": {"about": "By transition-state theory, at kT/h over the highest in free energy of the top and the two sides, with no tunnelling, diffusion or count of equivalent paths. Where two fragments meet, a constant is per site, and is to be multiplied by both coverages. The adsorbate's atoms vibrate harmonically on a rigid slab, with imaginary modes and those under 50 cm⁻¹ raised to that, which understates the entropy of what is loosely bound.", "°C": [200, 300, 400], "forward": {"rev-vdW-DF2_zero_point_change_to_the_top_eV": -0.01, "rev-vdW-DF2_prefactor_over_the_top_at_300_°C_per_s": "5.2e+12", "log10_rate_constant_per_s": {"rev-vdW-DF2": [11.9, 12.1, 12.2], "r²SCAN+rVV10": [11.6, 11.8, 12.0], "optB88-vdW": [11.8, 12.0, 12.1], "RPBE": [12.0, 12.2, 12.3], "range": [0.4, 0.4, 0.3], "range_without_RPBE": [0.3, 0.3, 0.2]}}, "backward": {"rev-vdW-DF2_zero_point_change_to_the_top_eV": -0.01, "rev-vdW-DF2_prefactor_over_the_top_at_300_°C_per_s": "5.5e+12", "log10_rate_constant_per_s": {"rev-vdW-DF2": [3.0, 4.7, 6.0], "r²SCAN+rVV10": [2.2, 4.0, 5.4], "optB88-vdW": [3.2, 4.9, 6.1], "RPBE": [3.7, 5.3, 6.4], "range": [1.5, 1.3, 1.0], "range_without_RPBE": [1.0, 0.9, 0.7]}}}, "in_rev-vdW-DF2": {"apart": {"SiBr2I*": "Si to 1 Si; I to 1 Mo and 1 Si", "SiBr2*": "Si to 1 Mo and 1 Si", "I*": "I to 1 Mo and 1 Si"}, "along_the_path": {"before": {"eV_against_the_top_on_the_structures_mesh": -0.09, "parting_Si2–I4_Å": 2.69, "bonded": "Si to 1 Si; I to 1 Mo and 1 Si"}, "top": {"eV_against_the_top_on_the_structures_mesh": 0.0, "parting_Si2–I4_Å": 3.04, "bonded": "Si to 1 Si; I to 1 Mo and 1 Si"}, "after": {"eV_against_the_top_on_the_structures_mesh": -0.48, "parting_Si2–I4_Å": 4.08, "bonded": "Si to 2 Si; I to 1 Mo and 1 Si"}}, "at_the_top": {"bonds_to_the_slab_Å": {"Si2–Si(s)": [2.34], "I4–Si(s)": [2.72], "I4–Mo(s)": [2.94]}, "own_bonds_Å": {"Br1–Si2": 2.24, "Si2–Br3": 2.25, "Si2–I4": 3.04}, "bader_charge_e": -0.42, "bader_charges_e": {"Br1": -0.62, "Si2": 1.13, "Br3": -0.61, "I4": -0.32}, "work_function_eV": {"clean": 5.07, "with_it": 4.83}, "d_band_centre_of_the_bonded_atoms_when_clean_eV": -0.1, "largest_move_of_a_slab_atom_Å": 0.96, "wavenumbers_cm-1": "109i 31 40 44 69 74 80 84 104 148 409 433", "structure_Å": "Br1 0.00 0.00 3.06; Si2 1.65 0.56 1.64; Br3 3.53 0.66 2.86; I4 1.24 3.57 1.52; Si(s) 1.14 0.40 -0.64; Mo(s) 1.94 4.54 -1.17; Si(s) -1.07 2.92 0.23"}}, "doubts": ["Some of these results are doubtful; see the notes after them."], "notes_on_the_results": {"doubts": ["SiBr2I* moves an atom of the slab by 1.08 Å, so it doesn't simply lie on the face as that was cut.", "I* moves an atom of the slab by 0.85 Å, so it doesn't simply lie on the face as that was cut.", "The top moves an atom of the slab by 0.96 Å, so it doesn't simply lie on the face as that was cut."]}, "run_times": ["a search for a fragment's poses with the learned potential PET-MAD (64 atoms): 207 s on 16 vCPUs (AMD EPYC).", "a search for a step's saddles with the learned potential PET-MAD (64 atoms): 701 s on 16 vCPUs (AMD EPYC).", "rev-vdW-DF2 search for a saddle and its ends in our DFT code, with the learned potential PET-MAD choosing the steps (64 atoms): 199 s on 16 vCPUs (AMD EPYC).", "rev-vdW-DF2 relaxation of a slab in our DFT code (60 atoms): 35 s on 16 vCPUs (Intel Xeon).", "rev-vdW-DF2 single point on a slab in our DFT code, with a search for lower electronic states, 3 runs (60 to 64 atoms): 17 to 202 s each on 16 vCPUs (AMD EPYC).", "r²SCAN+rVV10 single point on a slab in our DFT code, with a search for lower electronic states, 2 runs (60 to 64 atoms): 61 to 247 s each on 16 vCPUs (AMD EPYC, Intel Xeon).", "optB88-vdW single point on a slab in our DFT code, with a search for lower electronic states, 2 runs (60 to 64 atoms): 52 to 101 s each on 16 vCPUs (AMD EPYC, Intel Xeon).", "RPBE single point on a slab in our DFT code, with a search for lower electronic states, 2 runs (60 to 64 atoms): 34 to 50 s each on 16 vCPUs (Intel Xeon).", "searches for saddles and their ends with a learned potential, and not DFT (64 atoms): 12 s on one shared H100.", "rev-vdW-DF2 force constants of an adsorbate by finite differences in our DFT code (64 atoms): 218 s on 16 vCPUs (AMD EPYC)."]}